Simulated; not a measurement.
{"formula": "SrLa2Sn9", "space_group": "P4/mmm", "property": "Mössbauer parameters", "of": {"nucleus": "119Sn"}, "method": {"name": "r²SCAN", "program": "dft", "known_error": "In our tests its isomer shifts missed 27 measured ones by 0.12 mm/s on average, and its splittings were typically a quarter off, and too large for tin(II)."}, "notes": ["The parameters are for atoms at rest. Velocities are for the γ ray of 23.87 keV. The splitting has the sign of eQVzz, for the excited level's tabulated quadrupole moment Q of −132 mb (Stone, IAEA, INDC(NDS)-0833, 2021). A site's number counts its element's sites in the structure's order.", "The isomer shift is against CaSnO₃ or SnO₂, from the density at the nucleus by a straight line that is fitted to the measured shifts of 27 sites. How well it ranks similar crystals hasn't been tested.", "Spin–orbit coupling is left out, which can move the gradients at and beside Sn. In our tests it moved some heavy elements' by next to nothing, and Bi's in Bi₂Se₃ by over half.", "The remaining notes are on the crystal's structure and ground state.", "r²SCAN puts grey tin, the reference for Sn, about 0.1 eV per atom too far below white tin, the metal (against the real difference in Mehl et al., arXiv:2010.07168). So a metal's formation energy can be about 0.1 eV too high for each Sn atom, as our fit to measured intermetallics also finds, with a wide scatter. That changes its energy above the hull only where elemental Sn is a competing phase."], "values": {"sites": {"Sn1": {"isomer_shift_mm_per_s": 2.61, "quadrupole_splitting_mm_per_s": -1.18, "Vzz_1e21_V_per_m2": 14.3, "asymmetry": 0, "Vzz_axis": "along c"}, "Sn2": {"isomer_shift_mm_per_s": 2.48, "quadrupole_splitting_mm_per_s": -1.45, "Vzz_1e21_V_per_m2": 17.4, "asymmetry": 0.04, "Vzz_axis": "at right angles to c"}, "Sn3": {"isomer_shift_mm_per_s": 2.48, "quadrupole_splitting_mm_per_s": -1.49, "Vzz_1e21_V_per_m2": 18.0, "asymmetry": 0, "Vzz_axis": "along c"}, "Sn4": {"isomer_shift_mm_per_s": 2.54, "quadrupole_splitting_mm_per_s": -1.28, "Vzz_1e21_V_per_m2": 15.5, "asymmetry": 0.0, "Vzz_axis": "at right angles to c"}}, "mean_isomer_shift_mm_per_s": 2.52}, "structure": {"cell": {"a": 4.798, "c": 14.524}, "sites": [["Sr", "1a", 0, 0, 0], ["La", "2g", 0, 0, 0.3352], ["Sn", "1c", 0.5, 0.5, 0], ["Sn", "2e", 0, 0.5, 0.5], ["Sn", "2h", 0.5, 0.5, 0.3329], ["Sn", "4i", 0, 0.5, 0.1675]], "relaxed_in": "r²SCAN", "starting_structure": "a calculated one from the Alexandria database"}, "ground_state": {"method": "r²SCAN", "program": "dft", "energy_above_hull_meV_per_atom": 26, "magnetic_order": "none"}, "notes_on_the_results": {"notes": ["At Sn1, a coarser mesh of k-points changes the quadrupole splitting by 0.07 mm/s.", "By Löwdin's projections, Sn2's valence shell holds 1.52 s and 2.49 p electrons, of which the p orbital along the axis of Vzz holds 0.71 electrons, and the two across it 0.89 each on average; Sn3's valence shell holds 1.53 s and 2.49 p electrons, of which the p orbital along the axis of Vzz holds 0.71 electrons, and the two across it 0.89 each on average; Sn4's valence shell holds 1.52 s and 2.47 p electrons, of which the p orbital along the axis of Vzz holds 0.71 electrons, and the two across it 0.88 each on average. These counts move charge from anions to cations, so they compare only between sites with like neighbours, and to about 0.03 electron. In our tests an imbalance of under 0.2 electron followed the gradient poorly. In a few test crystals an s electron was worth about +3.6 mm/s of shift, and a p electron −0.4."]}, "run_times": {"this_property": ["r²SCAN single point with electric field gradients (12 atoms, 588 k-points): 15 s on 16 vCPUs (AMD EPYC).", "r²SCAN single point with electric field gradients (12 atoms, 256 k-points): 40 s on 4 vCPUs (Intel Xeon).", "r²SCAN single point (12 atoms, 256 k-points): 51 s on 4 vCPUs (AMD EPYC).", "Together these used 10 vCPU-minutes."]}}